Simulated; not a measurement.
{"formula": "NaAgSnBr4", "space_group": "Imma", "property": "band gap", "method": {"name": "HSE06, without phonons or spin–orbit coupling, but for the values that name the coupling", "program": "dft", "known_error": "In our tests on 80 compounds of Cu or Ag, HSE06 missed the measured gap by 0.35 eV on average, and was usually too narrow."}, "notes": ["HSE06's band edges were sought on its k-mesh, at points where the ground state's bands lie at or near their edges, and where its own levels pointed to a narrower gap. So a place that symmetry doesn't fix is usually taken from those bands, and is only rough.", "The change that spin–orbit coupling makes to the gap is from HSE06 made self-consistent with it.", "Coordinates of k are in the reciprocal axes of the conventional cell."], "structure": {"cell": {"a": 8.369, "b": 8.677, "c": 11.882}, "sites": [["Na", "4c", 0.25, 0.25, 0.25], ["Ag", "4e", 0, 0.25, 0.6472], ["Sn", "4a", 0, 0, 0], ["Br", "8h", 0, 0.0184, 0.2481], ["Br", "8i", 0.2475, 0.25, 0.0004]], "relaxed_in": "r²SCAN+rVV10", "starting_structure": "a calculated one from the Alexandria database"}, "values": {"band_gap_eV": 3.09, "gap_type": "indirect", "valence_top_at": "near k = (0.2, 0.2, 1)", "conduction_bottom_at": "Γ", "least_direct_gap_eV": 3.24, "least_direct_gap_at": "zone-boundary point k = (0.5, 0, 0.5)", "band_gap_with_spin_orbit_eV": 3.03, "least_direct_gap_with_spin_orbit_eV": 3.18}, "ground_state": {"method": "r²SCAN+rVV10", "program": "dft", "energy_above_hull_meV_per_atom": 45, "band_gap_eV": 2.54, "band_gap_with_spin_orbit_eV": 2.49, "magnetic_order": "none"}, "run_times": {"this_property": ["HSE06 single point with band energies, 2 runs (14 atoms): 10 s (2×2×2 k-mesh, bands at 1 k-point) and 33 s (3×3×3 k-mesh, bands at 7 k-points) on 16 vCPUs (Intel Xeon).", "HSE06+SOC single point with band energies (14 atoms, 2×2×2 k-mesh, bands at 1 k-point): 24 s on 16 vCPUs (AMD EPYC).", "Together these used 18 vCPU-minutes."]}}